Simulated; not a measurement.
{"formula": "La3P2", "space_group": "P-3m1", "property": "orbital make-up of the electronic states", "method": {"name": "r²SCAN+rVV10, with Löwdin's projections of the states", "program": "our DFT code", "known_error": "In our tests on 61 crystals, our DFT code and VASP agreed within 0.05 eV on a centre and 1 point on a share nine times in ten, but another choice of orbitals often changes a share by 10 to 60% of itself, and typically moves a centre by 0.1 eV, or by 0.3 for an early metal's d and 0.7 for a metal's p."}, "notes": ["Our DFT code projects the states on free atoms' orbitals, made orthogonal by Löwdin's method, and our own script averages over energy, so counts and shares are approximate.", "The remaining notes are on the crystal's structure and ground state.", "r²SCAN+rVV10 can give a metal moments that are too large, or that the real one lacks, and can choose the wrong order."], "values": {"filled_shells": null, "shares_at_the_fermi_level_percent": null}, "structure": {"cell": {"a": 4.209, "c": 10.354}, "sites": [["La", "1a", 0, 0, 0], ["La", "2d", "1/3", "2/3", 0.3265], ["P", "2d", "1/3", "2/3", 0.8272]], "relaxed_in": "r²SCAN+rVV10", "starting_structure": "a calculated one from the Open Quantum Materials Database"}, "ground_state": {"method": "r²SCAN+rVV10", "program": "our DFT code", "energy_above_hull_meV_per_atom": 47, "magnetic_order": "ferromagnetic"}, "notes_on_the_results": {"notes": ["A run for this analysis departs from the ground state's: a moment differs by 0.55 μB. So one of the two isn't converged, or they are in different states. For that reason its figures, which follow, don't count as the crystal's values. Filled states per atom, of the shells that this analysis covers, with their centre, and in brackets their mean energies around the 10% and the 90% mark: La 5d, 2.0 electrons at −2.02 eV (−6.83 to −0.15); La 4f, 0.1 electrons at −2.03 eV (−5.24 to −0.24); P 3p, 3.7 electrons at −2.52 eV (−3.38 to −1.96). Energies are from the Fermi level, and states are counted down to −12 eV, or −17 for La 5d and P 3p. A shell may have gaps between its marks, and a little weight in a distant band can pull either one far out. The d shell of La is wide enough to take in part of its neighbours' states, so its count can be too high. The f shell of La is empty in the free atom, so what is counted in it is mixed in from other states, and depends much on the projection.", "A run for this analysis departs from the ground state's: a moment differs by 0.55 μB. So one of the two isn't converged, or they are in different states. For that reason its figures, which follow, don't count as the crystal's values. States at the Fermi level, per eV and per atom of each element: La 5d 0.626, La 4f 0.037 and P 3p 0.066. So the states there are 76% La 5d, 4% La 4f, 5% P 3p and 14% in other orbitals. The d shell of La is wide enough to take in part of its neighbours' states, so its share can be too high. The f shell of La is empty in the free atom, so its share depends much on the projection. All the states, of both spins, per eV and atom: 0.493 at the Fermi level. Below it they average 0.962 over 0.3 eV and 0.399 over 1.5 eV, and above it 0.501 and 0.853. Averaged over about 0.1 eV, the curve that gives those means has 0.865 at its own Fermi level, so the figures at the Fermi level depend much on how the states are smeared and sampled. Within 1.5 eV of the Fermi level, and averaged over about 0.1 eV, that density is highest (1.53) at the upper end of that range. Unaveraged, it is under 0.002, as in a gap or a very light band, from about −1.76 to −0.91 eV."]}, "run_times": {"this_property": ["Our DFT code, r²SCAN+rVV10 single point with density of states, 4 runs (5 atoms, 2,268-point k-mesh for the density of states, spin-polarised): from 90 s (400 k-points) to 3.0 min (1,350 k-points) on 16 vCPUs (Intel Xeon), summing to 8.0 min."]}}